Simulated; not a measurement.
{"formula": "NbMn4Ru", "space_group": "F-43m", "property": "a calculation that gave no result", "of": {"calculation": "magnetocrystalline anisotropy", "settings": {"functional": "r2SCAN", "self-consistent": false}}, "method": {"name": "magnetocrystalline anisotropy, for the crystal as relaxed in r²SCAN", "program": "dft"}, "notes": ["The remaining notes are on the crystal's structure and ground state.", "r²SCAN can give a metal moments that are too large, or that the real one lacks, and can choose the wrong order."], "caution": "The crystal's structure or ground state is in some doubt; see the notes after the results.", "structure": {"cell": {"a": 6.843}, "sites": [["Nb", "4a", 0, 0, 0], ["Mn", "16e", 0.6246, 0.6246, 0.6246], ["Ru", "4c", 0.25, 0.25, 0.25]], "relaxed_in": "r²SCAN", "starting_structure": "a calculated one from the Alexandria database"}, "ground_state": {"method": "r²SCAN", "program": "dft", "energy_above_hull_meV_per_atom": 150, "magnetic_order": "antiferromagnetic"}, "notes_on_the_results": {"notes": ["The anisotropy is not settled, since the spins' response to spin–orbit coupling comes out unstable. An unstable response may be the method's fault, or the calculated collinear order may be no minimum.", "The remaining notes are on the crystal's structure and ground state.", "Another structure of this formula, one from our own calculations in space group P-6m2, lies 28 meV per atom below the crystal.", "In its magnetic order, a distortion strains the crystal by up to 2.1%, which is averaged out in the structure that is given."]}, "run_times": {"this_calculation": ["r²SCAN single point with force-theorem magnetic anisotropy, stopped by an error, 3 runs (6 atoms, 8×8×8 k-mesh, spin-polarised): 35 to 61 s each on 16 vCPUs (AMD EPYC), summing to 2.3 min."]}}